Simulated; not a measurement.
{"formula": "Ba4NbAs4", "space_group": "P4_2/nmc", "property": "plasma frequency and Fermi velocity", "method": {"name": "r²SCAN+rVV10", "program": "The DFT code and BoltzTraP2 26.3.1", "known_error": "In our tests on 28 metals, its plasma frequencies missed the measured ones by 13% in the median and were mostly too high, most of all in the magnets Fe and FeSn, at 1.7 and 2.6 times the measured."}, "notes": ["BoltzTraP2 interpolated the bands from 100 irreducible k-points. The sums over the Fermi surface are at 300 K, without spin–orbit coupling. The plasma frequency is Drude's, unscreened. All electrons are taken to have one mean free path λ, which isn't calculated. Correlations that make electrons heavier are left out.", "These are the figures of the magnetic order that is given, and can change much with that order."], "caution": "The crystal's structure or ground state is in some doubt; see the notes after the results.", "structure": {"origin_choice": 2, "cell": {"a": 9.441, "c": 6.908}, "sites": [["Ba", "8g", 0.25, 0.0281, 0.5712], ["Nb", "2a", 0.75, 0.25, 0.75], ["As", "8g", 0.25, 0.529, 0.0506]], "relaxed_in": "r²SCAN+rVV10", "starting_structure": "a calculated one from the Alexandria database"}, "values": {"plasma_frequency_eV": 0.94, "rms_fermi_velocity_1e5_m_per_s": 1.78, "resistivity_times_mean_free_path_1e-16_ohm_m2": 109, "lowest_plasma_frequency_eV": 0.93, "highest_plasma_frequency_eV": 0.94, "resistivity_times_mean_free_path_along_best_axis_1e-16_ohm_m2": 108, "resistivity_times_mean_free_path_along_worst_axis_1e-16_ohm_m2": 109, "spin_polarisation_of_current_percent": 85}, "ground_state": {"method": "r²SCAN+rVV10", "program": "dft", "energy_above_hull_meV_per_atom": 74, "magnetic_order": "ferromagnetic"}, "notes_on_the_results": {"notes": ["The plasma frequency is 0.94 eV in the ab plane and 0.93 along c, with a root mean square of 0.94.", "The resistivity times λ is 109 × 10⁻¹⁶ Ω m² in the ab plane and 108 along c, with a harmonic mean of 109.", "The mean plasma frequency is 0.90 eV for the majority spin and 0.26 eV for the minority spin, which add in squares. In these sums the two spins have 0.29 and 0.07 states per eV and atom, with root-mean-square velocities of 1.91 and 1.12 × 10⁵ m/s. With one relaxation time, the current's spin polarisation is 85%, in favour of the majority spin.", "The remaining notes are on the crystal's structure and ground state.", "DFT often gives a metal weak moments that the real one lacks, so this one's may not be real."]}, "run_times": {"this_property": ["r²SCAN+rVV10 single point with band energies, 5 runs (18 atoms, 144 k-points, spin-polarised): from 27 s (bands at 48 k-points) to 4.2 min (bands at 320 k-points) on 16 vCPUs, summing to 11 min.", "BoltzTraP2, band interpolation and Boltzmann transport, 3 runs (18 atoms, 12 bands): from 3 s (24 irreducible k-points) to 4 s (48 irreducible k-points) on 4 vCPUs (AMD EPYC), summing to 10 s.", "Together these used 2.9 vCPU-hours."]}}